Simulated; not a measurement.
{"formula": "CsPbI3", "space_group": "Pnma", "property": "refractive index and optical absorption", "method": {"name": "r²SCAN+rVV10 by independent particles, moved to HSE06's gap, without excitons, local fields, phonons or spin–orbit coupling", "program": "dft", "known_error": "In our tests on 54 crystals with direct gaps over 1.2 eV, it missed the refractive index measured below the gap by 3% on average, while Abbe numbers were about a quarter too high, and absorption near the edge was often only half the measured."}, "notes": ["If p, d or f levels of Pb and I form a band edge, spin–orbit coupling mixes them, which can shrink the spread between polarisations.", "The onsets share the error of HSE06's gap. In our tests on 56 compounds of Tl, Pb or Bi, HSE06 without spin–orbit coupling missed the measured gap by 0.5 eV on average, and was usually too wide.", "If this is a halide perovskite, its gap with the coupling is far too narrow: in our tests by 0.5 eV with germanium, and in static cubic cells by 1.1 to 2.1 with tin and 1.5 with lead.", "The remaining notes are on the crystal's structure and ground state.", "A real form can lie above another if it is made at high pressure or temperature. DFT can also misrank two forms, as r²SCAN puts rutile above anatase, and hcp Co above bcc.", "Without spin–orbit coupling, the gap in r²SCAN+rVV10 of a halide of Tl or Pb is typically about 10% too narrow.", "With spin–orbit coupling a gap in r²SCAN+rVV10 is usually too narrow, so it needn't be nearer the real one than the gap without."], "caution": "Some of these results are doubtful; see the notes after them.", "values": {"refractive_index_at_long_wavelengths": 2.26, "electronic_permittivity": 5.09, "refractive_index_at_589_nm": 2.51, "refractive_index_at_589_nm_by_polarisation": {"along a": 2.49, "along b": 2.57, "along c": 2.46}, "birefringence_at_long_wavelengths": 0.066, "birefringence_at_589_nm": 0.118, "abbe_number": null, "onset_of_direct_absorption_at_1_per_μm_eV": 2.4, "onset_above_band_gap_eV": 0.09, "onset_of_direct_absorption_at_10_per_μm_eV": 2.96, "direct_absorption_at_589_nm_per_μm": 0, "efficiency_of_an_ideal_solar_cell_0.5_μm_thick_by_direct_absorption_percent": 13.9}, "measured": ["Measured on CsPbI3 (phase not stated): refractive index 2.46 (at 435 nm)."], "structure": {"cell": {"a": 9.057, "b": 12.462, "c": 8.275}, "sites": [["Cs", "4c", 0.09, 0.25, 0.4608], ["Pb", "4a", 0, 0, 0], ["I", "4c", 0.4975, 0.25, 0.5826], ["I", "8d", 0.1898, 0.5392, 0.6788]], "relaxed_in": "r²SCAN+rVV10", "starting_structure": "a measured one from the Crystallography Open Database"}, "ground_state": {"method": "r²SCAN+rVV10", "program": "dft", "energy_above_hull_meV_per_atom": 26, "magnetic_order": "none"}, "notes_on_the_results": {"notes": ["Every transition is moved up by 0.26 eV, which makes the least direct gap 2.31 eV, as in HSE06. That is also its band gap.", "The transition across r²SCAN+rVV10's least direct gap, at Γ, is allowed: its Kane energy 2|p|²/m is 2.04 eV, as a mean over polarisations (0.00 along a, 0.00 along b and 6.1 along c). Another strong transition lies only 0.07 eV higher, and isn't counted.", "Some polarisation reaches 1 per μm at 2.35 eV, and at 2.61 eV all of them do, a spread of 0.26 eV. By axis, it is first reached at 2.61 eV along a, 2.39 eV along b and 2.35 eV along c.", "Up to 9 eV, the mean ε₂, smoothed by 0.1 eV, has peaks of 8.5 at 4.0 eV and 5.3 at 7.1 eV.", "The mean index rises by 0.3101 from 656 to 486 nm, for an Abbe number of 4.9, which doesn't count, since the crystal absorbs at or near those wavelengths.", "Sunlight (AM1.5G) offers 8.8 mA/cm² above the band gap of 2.31 eV, of which a film 500 nm thick on a mirror, with no reflection at its front, absorbs 7.5. With only the radiative loss of a perfect absorber with that gap, a film's efficiency would be 13.9%.", "Spin–orbit coupling, which is left out, narrows the least direct gap by 1.13 eV, and may move the onsets by as much. The absorption at 589 nm could then be much stronger. A solar cell's efficiency could be far from this one.", "The remaining notes are on the crystal's structure and ground state.", "The crystal lies 26 meV per atom above another structure of this formula, a measured one (COD 4127358) in space group Pnma too but with its atoms arranged differently.", "The ground state's band edges weren't searched for again with spin–orbit coupling, so its gap with that may be too wide."]}, "run_times": {"this_property": ["HSE06 single point with band energies (20 atoms, 8 k-points, bands at 1 k-point): 32 s on 32 vCPUs (AMD EPYC).", "r²SCAN+rVV10 single point with independent-particle optics, 2 runs (20 atoms, 24 k-points): 23 s (1 k-point for the optics, 47 empty bands) and 14 min (152 empty bands, k·p interpolation between the k-points) on 16 vCPUs.", "Together these used 4.0 vCPU-hours."]}}